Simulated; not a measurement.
{"material": "amorphous SiO₂/largely crystalline HfO₂ with an oxide layer of 75% Pm and 25% Lu", "family": "dipole layers between amorphous silica and largely crystalline hafnia", "design": {"dopant": "Pm", "codopant": "Lu", "share": 25}, "added_cations_1e14_per_cm2": {"Lu": 1.81, "Pm": 5.44}, "method": "Learned potentials made this structure. NEP89 quenched the two films, and PET-MAD relaxed them, and then, with every mass set to 25 u, melted the middle of the stack at 5000 K, held it at 3200 K for 4.5 ps, cooled it to 1400 K in 9 ps and then to 100 K, and relaxed it. r²SCAN in our DFT code at 500 eV (PAW, Γ point, dipole correction) then relaxed it for up to 12 steps, towards 0.12 eV/Å. Atoms tagged 0 stayed where the potentials put them, and those tagged 2 moved as one body. The undoped stacks' and crystalline oxides' values were calculated beforehand in our DFT code, with the same PAW files. A threshold shift is the vacuum step of a blank, which is the same stack with a layer of HfO₂, less this stack's. The learned potential is poor for open 4f shells, so it melted La in place of Pm, and only the DFT relaxation tells the two apart. There Pm is trivalent, with its 4f electrons held in the core, so their levels are left out of the gap.", "check_against_measurements": "This method missed its check: for six elements, differences between mean shifts were 0.32 V off, where 0.25 was allowed and predicting no change gives 0.44. That supports a large change's direction, and not its size. The other quantities are unchecked. No measured shift was compared for Lu. No measured shift was compared for Pm.", "limits": "There is no silicon channel, gate metal or fixed charge, and the layer was put at the interface by hand. The potentials have no explicit long-range electrostatics. PET-MAD's energies favour large dipoles more than r²SCAN's do, so it probably exaggerates differences between layers. The slab's free faces can set its gap. The melt's height is fixed by an assumed volume for each oxide, which the added thickness mostly repeats.", "note": "This is one small glass. Its step scatters from glass to glass by 0.6 to 1.2 V, depending on the layer, so only the mean of many is a prediction. A state's shares are as our DFT code divides it among the atoms, and another division would give other shares.", "caution": "Some of these results are doubtful; see the notes after them.", "zero_of_the_shifts": "The blank only adds HfO₂ to HfO₂, which should shift nothing, yet its vacuum step lies 0.26 ± 0.05 V from that of the stack with no layer, for an unknown cause. So the zero of these shifts is unsure by about that much, and those from the blank were mostly more negative than the measured ones.", "threshold_shift_of_all_cells_V": {"mean": -0.465, "standard_error": 0.071, "cells": 128, "mean_from_the_stack_with_no_layer": -0.201}, "r2SCAN": {"vacuum_step_hafnia_less_silica_eV": -0.782, "slab_gap_eV": 4.309, "highest_filled_state_shares": {"O": 0.95, "Si": 0.0, "Hf": 0.05, "Pm": 0.0, "Lu": 0.0}, "lowest_empty_state_shares": {"O": 0.47, "Si": 0.0, "Hf": 0.53, "Pm": 0.0, "Lu": 0.0}, "threshold_shift_V": -0.893, "largest_force_left_eV_per_angstrom": 0.106, "dopants": {"Lu": {"effective_coordination_number": 4.3, "oxygen_bond_angstrom": 2.128, "share_of_its_oxygens_on_Si": 0.6, "share_of_its_oxygens_on_Hf": 0.5}, "Pm": {"effective_coordination_number": 5.91, "oxygen_bond_angstrom": 2.395, "share_of_its_oxygens_on_Si": 0.59, "share_of_its_oxygens_on_Hf": 0.55}}, "Si_O_Si_bridges": 38, "oxygens_on_one_Si": 20, "O_O_bonds": 0}, "structure_from_the_learned_potentials": {"cell_angstrom": [10.5, 10.5, 29.0], "elements": "O O O Si O O O Si Si Si O O O O Si O O O O O O O O O O Si Si O O O Si Si O Si O O Si O O O Si Si Si O Si O O Si O O O O O O O O Si O Si O O Si Si O Si O Si Si O Si O O O Hf O O Hf O O Hf O O O Hf O O Hf Hf Hf O O Hf Hf O O O Hf Hf O O O O O O O Hf O Hf Hf Hf O O O O O O O Hf O O Hf O O Hf O Hf O O O Hf Hf O Hf O O O O O O O O Hf Hf O O O Pm O O Pm O Lu O Pm Lu Pm O Pm O O O O Pm O", "tags": "10011101101011011000001010011010111000100000101001110010001011000011011122122111111212222111221121222212211112121222111122112111111121211222212111111111111111111111", "positions_angstrom": [[7.418, 0.672, 12.019], [8.244, 7.063, 5.05], [1.873, 1.411, 6.869], [2.148, 3.212, 11.059], [5.121, 0.085, 11.31], [2.434, 9.669, 9.524], [1.326, 9.439, 7.138], [6.217, 5.019, 10.425], [9.959, 2.741, 9.481], [7.905, 9.722, 8.346], [3.006, 2.066, 11.78], [9.821, 8.393, 6.328], [5.017, 6.046, 10.56], [4.391, 1.671, 16.854], [4.308, 3.884, 6.259], [10.179, 6.078, 11.687], [5.656, 3.462, 10.014], [9.495, 9.501, 8.675], [7.973, 9.884, 5.135], [5.726, 4.216, 5.535], [7.394, 2.097, 5.402], [3.8, 10.243, 7.364], [10.486, 9.929, 14.682], [7.485, 3.846, 7.452], [7.305, 5.599, 9.361], [7.238, 3.66, 5.839], [0.405, 1.994, 6.619], [0.855, 2.67, 10.302], [6.746, 4.637, 11.913], [1.698, 5.361, 7.605], [1.259, 6.031, 11.584], [2.68, 9.256, 7.986], [3.116, 3.981, 10.058], [8.827, 1.523, 11.977], [7.089, 9.756, 9.727], [7.784, 0.582, 7.465], [1.443, 4.853, 6.075], [3.001, 4.612, 5.564], [8.668, 2.776, 12.988], [8.394, 4.509, 5.06], [8.338, 4.94, 8.31], [3.43, 1.327, 7.259], [1.965, 6.646, 8.544], [0.536, 7.417, 8.602], [2.238, 9.804, 17.196], [4.382, 4.26, 7.862], [9.451, 4.253, 9.285], [0.031, 8.687, 7.731], [7.431, 8.528, 7.307], [8.905, 1.942, 10.4], [10.09, 0.609, 12.36], [3.264, 8.983, 18.054], [0.649, 3.451, 5.982], [0.347, 5.81, 5.272], [6.727, 8.581, 12.176], [4.195, 2.248, 6.172], [9.213, 5.822, 5.587], [9.158, 5.789, 7.214], [3.018, 2.237, 17.343], [9.852, 1.128, 5.738], [2.04, 6.278, 10.166], [0.675, 0.412, 13.589], [8.248, 0.815, 5.911], [3.086, 7.684, 7.926], [8.273, 8.459, 5.892], [10.147, 2.132, 8.014], [3.992, 9.755, 14.695], [4.281, 3.372, 9.161], [3.798, 1.894, 8.731], [6.598, 9.896, 11.278], [0.072, 4.518, 14.454], [1.975, 6.86, 12.768], [9.436, 1.198, 21.674], [5.513, 10.034, 22.375], [5.378, 9.055, 19.709], [4.239, 2.892, 23.572], [5.712, 6.355, 22.062], [0.267, 10.112, 19.599], [6.44, 2.656, 14.878], [3.786, 7.733, 19.542], [5.166, 9.537, 15.829], [5.291, 4.518, 17.313], [1.914, 10.076, 12.984], [3.132, 7.917, 23.319], [0.805, 9.04, 17.215], [1.344, 4.568, 21.879], [5.606, 2.822, 22.032], [8.066, 1.155, 23.21], [0.675, 6.564, 21.862], [6.064, 6.099, 14.271], [3.117, 5.907, 18.553], [0.08, 1.429, 18.76], [2.892, 4.571, 23.182], [3.693, 9.872, 23.767], [9.208, 4.015, 21.412], [7.459, 7.161, 21.0], [0.274, 2.766, 22.139], [1.742, 4.982, 17.404], [6.312, 8.303, 22.864], [7.161, 6.142, 23.559], [4.099, 4.475, 21.536], [6.627, 4.54, 21.655], [7.904, 4.802, 15.67], [9.026, 9.676, 23.172], [1.438, 8.512, 22.409], [1.971, 3.85, 14.34], [8.171, 5.33, 18.564], [6.005, 0.898, 15.904], [4.655, 4.47, 19.212], [8.287, 7.776, 22.734], [5.694, 2.76, 19.826], [9.435, 2.825, 23.692], [8.925, 8.208, 18.138], [1.761, 2.901, 23.744], [1.863, 6.326, 23.623], [1.416, 0.909, 22.204], [6.972, 0.784, 17.576], [0.231, 7.843, 19.005], [0.301, 6.472, 17.31], [5.329, 6.33, 19.822], [0.024, 10.005, 21.61], [4.166, 7.945, 21.66], [2.244, 5.585, 15.533], [5.804, 4.49, 15.448], [6.45, 0.212, 23.95], [8.485, 6.38, 16.918], [9.864, 1.098, 16.925], [9.096, 7.553, 15.225], [2.993, 3.334, 18.532], [7.11, 1.198, 19.467], [9.548, 4.275, 19.445], [7.647, 10.444, 15.116], [8.198, 4.468, 23.057], [9.833, 8.086, 21.094], [6.73, 1.093, 21.645], [7.801, 9.884, 19.87], [1.891, 7.697, 20.142], [6.96, 2.907, 23.54], [9.591, 6.201, 23.07], [4.116, 1.095, 21.696], [4.317, 6.183, 23.581], [7.059, 8.113, 19.261], [2.992, 1.291, 23.343], [0.105, 5.937, 19.881], [4.118, 4.084, 13.986], [6.83, 7.406, 17.151], [9.323, 2.773, 15.497], [2.053, 0.907, 17.73], [2.611, 9.763, 15.596], [6.759, 8.335, 14.525], [4.513, 0.689, 14.099], [9.19, 9.7, 16.396], [0.089, 3.71, 17.702], [4.368, 6.366, 12.667], [3.041, 10.456, 11.289], [8.649, 5.219, 13.104], [4.148, 8.479, 13.737], [0.998, 7.636, 14.891], [1.01, 1.946, 14.127], [8.72, 2.265, 19.152], [2.234, 3.122, 16.213], [0.62, 2.757, 20.083], [5.442, 2.291, 12.613], [1.75, 4.414, 12.122]]}, "structure_after_r2SCAN": {"cell_angstrom": [10.5, 10.5, 29.0], "elements": "O O O Si O O O Si Si Si O O O O Si O O O O O O O O O O Si Si O O O Si Si O Si O O Si O O O Si Si Si O Si O O Si O O O O O O O O Si O Si O O Si Si O Si O Si Si O Si O O O Hf O O Hf O O Hf O O O Hf O O Hf Hf Hf O O Hf Hf O O O Hf Hf O O O O O O O Hf O Hf Hf Hf O O O O O O O Hf O O Hf O O Hf O Hf O O O Hf Hf O Hf O O O O O O O O Hf Hf O O O Pm O O Pm O Lu O Pm Lu Pm O Pm O O O O Pm O", "tags": "10011101101011011000001010011010111000100000101001110010001011000011011122122111111212222111221121222212211112121222111122112111111121211222212111111111111111111111", "positions_angstrom": [[7.432, 0.899, 12.02], [8.244, 7.063, 5.05], [1.873, 1.411, 6.869], [2.172, 3.294, 11.008], [5.206, 0.273, 11.245], [2.442, 9.664, 9.516], [1.326, 9.439, 7.138], [6.286, 4.964, 10.508], [9.992, 2.776, 9.47], [7.905, 9.722, 8.346], [3.092, 2.21, 11.746], [9.821, 8.393, 6.328], [5.108, 5.989, 10.773], [4.678, 1.66, 16.823], [4.308, 3.884, 6.259], [10.178, 6.129, 11.64], [5.605, 3.453, 10.063], [9.495, 9.501, 8.675], [7.973, 9.884, 5.135], [5.726, 4.216, 5.535], [7.394, 2.097, 5.402], [3.8, 10.243, 7.364], [10.609, 9.874, 14.576], [7.485, 3.846, 7.452], [7.278, 5.564, 9.357], [7.238, 3.66, 5.839], [0.405, 1.994, 6.619], [0.887, 2.677, 10.295], [6.984, 4.438, 11.865], [1.698, 5.361, 7.605], [1.253, 6.108, 11.572], [2.68, 9.256, 7.986], [3.057, 4.055, 9.934], [8.897, 1.65, 11.994], [7.115, 9.848, 9.721], [7.784, 0.582, 7.465], [1.443, 4.853, 6.075], [3.001, 4.612, 5.564], [8.909, 2.897, 13.019], [8.394, 4.509, 5.06], [8.338, 4.94, 8.31], [3.43, 1.327, 7.259], [1.965, 6.646, 8.544], [0.536, 7.417, 8.602], [2.402, 9.866, 16.961], [4.382, 4.26, 7.862], [9.5, 4.29, 9.246], [0.031, 8.687, 7.731], [7.431, 8.528, 7.307], [8.937, 2.025, 10.408], [10.102, 0.651, 12.347], [3.45, 9.076, 17.827], [0.649, 3.451, 5.982], [0.347, 5.81, 5.272], [6.892, 8.781, 12.15], [4.195, 2.248, 6.172], [9.213, 5.822, 5.587], [9.158, 5.789, 7.214], [3.286, 2.281, 17.195], [9.852, 1.128, 5.738], [2.064, 6.343, 10.169], [0.733, 0.449, 13.531], [8.248, 0.815, 5.911], [3.086, 7.684, 7.926], [8.273, 8.459, 5.892], [10.147, 2.132, 8.014], [4.111, 9.816, 14.452], [4.266, 3.382, 9.159], [3.798, 1.894, 8.731], [6.679, 10.081, 11.272], [0.24, 4.635, 14.382], [1.957, 6.93, 12.77], [9.7, 1.299, 21.398], [5.776, 10.136, 22.099], [5.59, 9.197, 19.462], [4.503, 2.993, 23.296], [5.976, 6.456, 21.786], [0.492, 10.208, 19.331], [6.511, 2.672, 14.658], [3.995, 7.834, 19.291], [5.309, 9.545, 15.559], [5.462, 4.584, 17.07], [2.01, 10.244, 12.871], [3.396, 8.019, 23.042], [0.97, 9.096, 17.007], [1.608, 4.669, 21.603], [5.87, 2.923, 21.756], [8.33, 1.256, 22.934], [0.938, 6.666, 21.586], [6.17, 6.167, 14.061], [3.336, 5.986, 18.335], [0.291, 1.528, 18.492], [3.156, 4.672, 22.905], [3.957, 9.974, 23.491], [9.469, 4.119, 21.146], [7.712, 7.26, 20.721], [0.538, 2.867, 21.863], [1.958, 5.051, 17.204], [6.575, 8.405, 22.588], [7.424, 6.244, 23.283], [4.362, 4.576, 21.26], [6.89, 4.642, 21.379], [8.033, 4.806, 15.441], [9.29, 9.778, 22.896], [1.702, 8.614, 22.133], [2.098, 3.888, 14.211], [8.336, 5.336, 18.286], [6.172, 0.893, 15.664], [4.88, 4.562, 18.99], [8.551, 7.878, 22.457], [5.946, 2.853, 19.555], [9.699, 2.926, 23.416], [9.103, 8.23, 17.898], [2.025, 3.002, 23.468], [2.126, 6.428, 23.347], [1.68, 1.01, 21.928], [7.288, 0.693, 17.282], [0.423, 7.934, 18.768], [0.471, 6.534, 17.008], [5.576, 6.456, 19.54], [0.287, 10.106, 21.334], [4.43, 8.046, 21.384], [2.457, 5.655, 15.353], [5.942, 4.518, 15.214], [6.714, 0.313, 23.674], [8.631, 6.432, 16.676], [10.029, 1.188, 16.686], [9.139, 7.419, 14.865], [3.225, 3.388, 18.376], [7.294, 1.252, 19.168], [9.748, 4.342, 19.18], [7.774, 10.434, 14.836], [8.462, 4.57, 22.781], [10.086, 8.18, 20.825], [6.993, 1.195, 21.369], [8.038, 9.965, 19.629], [2.101, 7.765, 19.882], [7.224, 3.009, 23.264], [9.854, 6.302, 22.793], [4.38, 1.197, 21.42], [4.581, 6.284, 23.305], [7.245, 8.212, 19.009], [3.255, 1.393, 23.067], [0.319, 6.006, 19.582], [4.231, 4.18, 13.764], [7.006, 7.51, 16.885], [9.525, 2.909, 15.34], [2.241, 0.978, 17.473], [2.753, 9.76, 15.37], [6.873, 8.349, 14.35], [4.588, 0.804, 13.978], [9.238, 9.852, 16.252], [0.302, 3.752, 17.435], [4.282, 6.418, 12.741], [3.133, 10.568, 11.202], [8.729, 5.292, 13.104], [4.285, 8.601, 13.42], [0.981, 7.599, 14.837], [1.036, 1.986, 14.115], [8.903, 2.332, 18.9], [2.573, 3.188, 16.035], [0.829, 2.864, 19.803], [5.48, 2.386, 12.494], [1.777, 4.495, 12.061]]}, "notes_on_the_results": {"known_limit": "Where our DFT code holds a lanthanide's 4f shell in the core, it uses pslibrary's PAW files with an added f projector. That projector was set by agreement with VASP, so a repeat in VASP isn't wholly independent. "}, "run_times": ["melt and quench of 2 cells with the learned potential PET-MAD, 64 runs (164 atoms): 3,929 to 6,379 s each on 4 vCPUs (AMD EPYC).", "r²SCAN relaxation in our DFT code, 128 runs (164 atoms): 197 to 1,053 s each on 16 vCPUs (AMD EPYC, Intel Xeon).", "HSE06 single point in our DFT code, 4 runs (164 atoms): 778 to 956 s each on 16 vCPUs (AMD EPYC, Intel Xeon)."]}